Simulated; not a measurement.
{"formula": "HgCd2Te3", "space_group": "Cc", "property": "refractive index and optical absorption", "method": {"name": "r²SCAN+rVV10 by independent particles, moved to HSE06's gap, without excitons, local fields, phonons or spin–orbit coupling", "program": "dft", "known_error": "In our tests on 54 crystals with direct gaps over 1.2 eV, it missed the refractive index measured below the gap by 3% on average, while Abbe numbers were about a quarter too high, and absorption near the edge was often only half the measured."}, "notes": ["The onsets share the error of HSE06's gap. In our tests on 150 semiconductors to which it gave 1 to 4 eV, HSE06 missed the measured gap by 0.3 eV on average, and was up to about 1 eV too narrow in ionic ones.", "The remaining notes are on the crystal's structure and ground state.", "The ground state's two gaps alone don't show whether spin–orbit coupling has inverted the bands.", "Without spin–orbit coupling, a narrow gap in r²SCAN+rVV10 of a compound of Sb, Te, Hg or Tl can be too wide as well as too narrow.", "With spin–orbit coupling a gap in r²SCAN+rVV10 is usually too narrow, unless the bands are inverted, so it needn't be nearer the real one than the gap without."], "caution": "Some of these results are doubtful; see the notes after them.", "values": {"refractive_index_at_long_wavelengths": 2.92, "electronic_permittivity": 8.54, "refractive_index_at_589_nm": 3.26, "refractive_index_at_589_nm_by_polarisation": {"at 9° from a": 3.25, "along b": 3.25, "nearly perpendicular to the ab plane": 3.29}, "birefringence_at_long_wavelengths": 0.01, "birefringence_at_589_nm": 0.044, "abbe_number": null, "onset_of_direct_absorption_at_1_per_μm_eV": 1.05, "onset_above_band_gap_eV": 0.03, "onset_of_direct_absorption_at_10_per_μm_eV": 2.26, "direct_absorption_at_589_nm_per_μm": 8.2, "efficiency_of_an_ideal_solar_cell_0.5_μm_thick_by_direct_absorption_percent": 30.0}, "structure": {"cell": {"a": 7.985, "b": 13.828, "c": 7.989, "beta": 109.52}, "sites": [["Hg", "4a", 0, 0.0832, 0], ["Cd", "4a", -0.0007, 0.4168, 0.0005], ["Cd", "4a", 0.0006, 0.25, 0.5005], ["Te", "4a", 0.3744, 0.4164, 0.1247], ["Te", "4a", 0.3751, 0.2497, 0.6261], ["Te", "4a", 0.3759, 0.0835, 0.126]], "relaxed_in": "r²SCAN+rVV10", "starting_structure": "a calculated one from the Alexandria database"}, "ground_state": {"method": "r²SCAN+rVV10", "program": "dft", "energy_above_hull_meV_per_atom": 4, "magnetic_order": "none"}, "notes_on_the_results": {"notes": ["Every transition is moved up by 0.41 eV, which makes the least direct gap 1.01 eV, as in HSE06. That is also its band gap.", "The transition across r²SCAN+rVV10's least direct gap, at Γ, is allowed: its Kane energy 2|p|²/m is 11.46 eV, as a mean over polarisations. That is summed over the 3 transitions within about 0.03 eV of the lowest.", "The polarisations' onsets lie close together: their spread, from where one reaches 1 per μm to where all do, is 0.01 eV.", "Up to 8 eV, the mean ε₂, smoothed, has peaks of 9.4 at 3.0 eV, 14 at 5.2 eV and 9.4 at 6.5 eV.", "Light of 589 nm lies above the direct gap, so the index there is the real part of a complex one, which we haven't tested and which can change fast with the wavelength. The mean index rises by 0.3507 from 656 to 486 nm, for an Abbe number of 6.5, which doesn't count, since the crystal absorbs at or near those wavelengths.", "Sunlight (AM1.5G) offers 47.4 mA/cm² above the band gap of 1.01 eV, of which a film 500 nm thick on a mirror, with no reflection at its front, absorbs 45.1. With only the radiative loss of a perfect absorber with that gap, a film's efficiency would be 30.0%.", "Spin–orbit coupling, which is left out, narrows the least direct gap by 0.30 eV, and may move the onsets by as much. The absorption at 589 nm could then be much stronger. A solar cell's efficiency could be far from this one."]}, "run_times": {"this_property": ["HSE06 single point with band energies (12 atoms, 36 k-points, bands at 1 k-point): 61 s on 32 vCPUs (AMD EPYC).", "r²SCAN+rVV10 single point with independent-particle optics, 2 runs (12 atoms, 84 k-points): 41 s (1 k-point for the optics, 21 empty bands) and 12 min (72 empty bands) on 16 vCPUs (AMD EPYC).", "Together these used 3.9 vCPU-hours."]}}